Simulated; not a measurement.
{"formula": "PtSe2", "space_group": "P-3m1", "property": "a calculation that gave no result", "of": {"calculation": "a search for hops in a learned potential", "settings": {"ion": "Se", "by": "interstitial"}}, "method": {"name": "a search for hops in a learned potential, for the crystal as relaxed in r²SCAN+rVV10", "program": "UPET 0.3.1, and the DFT code"}, "structure": {"cell": {"a": 3.729, "c": 5.271}, "sites": [["Pt", "1a", 0, 0, 0], ["Se", "2d", "1/3", "2/3", 0.2464]], "relaxed_in": "r²SCAN+rVV10", "starting_structure": "a measured one from the Crystallography Open Database"}, "ground_state": {"method": "r²SCAN+rVV10", "program": "dft", "energy_above_hull_meV_per_atom": 0, "magnetic_order": "none"}, "notes_on_the_results": {"notes": ["No barrier is given for interstitial Se, since the search in the learned potential failed to reach the saddle of a hop that may decide the barrier, and a second search, in PET-OMat, gave no sound path either. So DFT had no sound path to calculate. The search ran in the learned potential PET-MAD, in a supercell of 54 atoms that repeats every 11.2 Å, with the crystal's lattice held. The interstitial and its saddles were then relaxed again in a cell of 324 atoms (20.1 Å), whose energies are given. The interstitial is at (0.12, 0.24, 0.37), with 1 Pt at 2.39 Å and 1 Se at 2.25 Å. Energies are counted from the interstitial's lowest form. The lowest hops are one of 1.35 Å along a, with its saddle at 0.66 eV (1.08 in the smaller cell); one in which 2 atoms move together, by 2.76 and 2.75 Å, at 0.75 eV (1.09 in the smaller cell); one in which 2 atoms move together, by 4.02 and 1.53 Å, at 0.81 eV (1.03 in the smaller cell); one of 3.35 Å, at 0.92 eV; one of 2.83 Å along ⟨−1 2 1⟩, at 0.92 eV. Of 40 candidate hops, 15 were followed to a saddle. As the potential relaxes them, without DFT, the hops that it followed to a saddle cross the crystal in the ab plane at 0.75 eV, which fails a check and may be far off. That figure doesn't count as a value. Halfway along, and roughly relaxed by the potential in the smaller cell, one hop whose saddle wasn't reached lies at 2.42 eV. The search broke down there, so that is no result. The search was then repeated with PET-OMat as the potential. As the potential relaxes them, without DFT, the hops that it followed to a saddle cross the crystal in the ab plane at 0.71 eV, which is at best an upper limit. That figure doesn't count as a value. Halfway along, and roughly relaxed by the potential in the smaller cell, one hop whose saddle wasn't reached lies at 0.17 eV. The search broke down there, so that is no result. Every barrier, place, length and energy here, but the perfect crystal's, comes from structures that the learned potential relaxed and DFT didn't. Fixed settings of the search for hops, unless a run says otherwise: BFGS relaxes the defect's forms to 0.015 eV/Å or for 150 steps, whichever comes first. A band starts with 5 to 9 images between its ends, and has springs of 1 eV/Å² and the improved tangent. FIRE moves it to 0.3 eV/Å or for 25 steps, and then, with its top image climbing and looser limits for the others, to 0.04 eV/Å or for 80 steps. A band that passes a resting place is split there. A top image that hasn't settled is then moved on its own, by BFGS. A hop is given up if its ends relax to other places, if over 0.12 eV/Å is left on its top image, or if an atom jumps over 2.2 Å between images. In a larger cell BFGS relaxes each form and saddle to 0.01 eV/Å or for 110 steps, with a saddle kept from moving along its band. Any band still running 120 minutes into the search is stopped, and so is any relaxation at 180 minutes. Within one search, any second potential only recalculates the energies, with no atom moved, and its figures aren't given here."]}, "run_times": {"this_calculation": ["The learned potential PET-MAD, relaxations and nudged elastic bands for an interstitial's hops (55 atoms, at least 15 paths, minima and saddles relaxed again with 325 atoms): 40 min on 16 vCPUs (AMD EPYC).", "The learned potential PET-OMat, relaxations and nudged elastic bands for an interstitial's hops (55 atoms, at least 17 paths, minima and saddles relaxed again with 325 atoms): 22 min on 16 vCPUs (AMD EPYC).", "Together these used 17 vCPU-hours."]}}